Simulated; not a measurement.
{"formula": "CsPbF3", "space_group": "Pm-3m", "property": "effective masses", "method": {"name": "r²SCAN without spin–orbit coupling or phonons, as the bare bands' conductivity masses, averaged over each edge's carriers at 300 K", "program": "The DFT code and BoltzTraP2 26.3.1", "known_error": "Without spin–orbit coupling, masses in compounds of Tl, Pb, Bi, Po or At can be far off, and in our tests on two lead chalcogenides were about four times the measured ones or more."}, "notes": ["The distance to the next band is the least at one k-point, among the states within 0.1 eV of the edge.", "Spin–orbit coupling on its heavy atoms can change the masses markedly.", "The remaining notes are on the crystal's structure and ground state.", "A real form can lie above another if it is made at high pressure or temperature. DFT can also misrank two forms, as r²SCAN puts rutile above anatase, and hcp Co above bcc.", "Without spin–orbit coupling, the gap in r²SCAN of a halide of Tl or Pb is typically about 10% too narrow.", "With spin–orbit coupling a gap in r²SCAN is usually too narrow, so it needn't be nearer the real one than the gap without."], "caution": "The crystal's structure or ground state is in some doubt; see the notes after the results.", "values": {"electron_mass_mₑ": 0.55, "electron_density_of_states_mass_mₑ": 1.1, "effective_density_of_conduction_states_at_300_K_per_cm3": 3.1e+19, "conduction_bottom_at": "R", "distance_to_the_next_conduction_band_eV": 0.0, "hole_mass_mₑ": 0.38, "hole_density_of_states_mass_mₑ": 0.37, "effective_density_of_valence_states_at_300_K_per_cm3": 5.6e+18, "valence_top_at": "R", "distance_to_the_next_valence_band_eV": "over 3"}, "structure": {"cell": {"a": 4.832}, "sites": [["Cs", "1a", 0, 0, 0], ["Pb", "1b", 0.5, 0.5, 0.5], ["F", "3c", 0, 0.5, 0.5]], "relaxed_in": "r²SCAN", "starting_structure": "a measured one from the Crystallography Open Database"}, "ground_state": {"method": "r²SCAN", "program": "dft", "energy_above_hull_meV_per_atom": 13, "magnetic_order": "none"}, "notes_on_the_results": {"notes": ["Three bands meet at the conduction bottom.", "Holes, whose edge lies at R: 0.38 mₑ in all directions. Their density-of-states mass, with all bands and valleys, is 0.37 mₑ. At the edge's own wavevector, the next band lies 3.58 eV lower. Among the states within 0.1 eV of the edge, that vertical distance falls to about 3.48 eV.", "The remaining notes are on the crystal's structure and ground state.", "The crystal lies 13 meV per atom above another structure of this formula, one built by analogy with a form of CsSnF₃, in space group Pnma."]}, "run_times": {"this_property": ["r²SCAN single point with band energies, 6 runs (5 atoms, 5×5×5 k-mesh): from 5 s (bands at 28 k-points) to 13 s (bands at 320 k-points) on 4 vCPUs (AMD EPYC), summing to 46 s.", "BoltzTraP2, band interpolation and Boltzmann transport (5 atoms, 4 bands, 175 irreducible k-points): 7 s on 4 vCPUs (Intel Xeon).", "Together these used 3.5 vCPU-minutes."]}}